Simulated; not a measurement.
{"formula": "CuScS2", "space_group": "C2/m", "property": "orbital make-up of the electronic states", "method": {"name": "r²SCAN, with Löwdin's projections of the states", "program": "our DFT code", "known_error": "In our tests on 61 crystals, our DFT code and VASP agreed within 0.05 eV on a centre and 1 point on a share nine times in ten, but another choice of orbitals often changes a share by 10 to 60% of itself, and typically moves a centre by 0.1 eV, or by 0.3 for an early metal's d and 0.7 for a metal's p."}, "notes": ["Our DFT code projects the states on free atoms' orbitals, made orthogonal by Löwdin's method, and our own script averages over energy, so counts and shares are approximate.", "A shell's centre is the mean energy of the middle 80% of its filled states, over all its element's atoms, and its marks are the means around their 10% and 90% points. Its count includes its share of the bonds, so a formally empty shell has one too.", "Energies are from the valence-band top, and states are counted down to −12 eV, or −17 for Sc 3d and S 3p. A shell may have gaps between its marks, so its centre is a mean and needn't be a level. Weight in a distant band can pull a mark far out, and the centre too.", "The shares of the highest filled and the lowest empty state are means over any states that are degenerate with them. Those within 0.3 eV can differ, since a flatter band nearby can outweigh that state.", "The rest of the states lies in shells that aren't named, such as most elements' outer s, or in no orbital, as between the atoms. Most metals' empty p shells aren't projected on, so their neighbours' counts and shares take in part of that weight.", "The d shell of Sc is wide enough to take in part of the neighbours' states, so its weight in the filled states can be too high.", "The remaining notes are on the crystal's structure and ground state.", "r²SCAN puts Cu's and Ag's filled d levels too high, so such a compound's gap is typically 0.6 to 1.1 eV too narrow, and can close."], "caution": "The crystal's structure or ground state is in some doubt; see the notes after the results.", "structure": {"cell": {"a": 12.903, "b": 3.701, "c": 6.491, "beta": 102.91}, "sites": [["Cu", "4i", 0.0454, 0, 0.1993], ["Sc", "4i", 0.2647, 0, 0.2538], ["S", "4i", 0.1316, 0, 0.8805], ["S", "4i", 0.3621, 0, 0.6422]], "relaxed_in": "r²SCAN", "starting_structure": "a calculated one from the Alexandria database"}, "values": {"filled_shells": {"Cu 3d": {"electrons_per_atom": 9.7, "centre_eV": -2.06, "lower_mark_eV": -4.0, "upper_mark_eV": -0.9}, "Sc 3d": {"electrons_per_atom": 1.7, "centre_eV": null, "lower_mark_eV": null, "upper_mark_eV": -1.0}, "S 3p": {"electrons_per_atom": 4.9, "centre_eV": -3.61, "lower_mark_eV": -5.4, "upper_mark_eV": -1.1}}, "shares_within_0.3_eV_of_the_valence_band_top_percent": {"S 3p": 52, "Cu 3d": 42, "Sc 3d": 3, "the rest": 3}, "shares_within_0.3_eV_of_the_conduction_band_bottom_percent": {"Sc 3d": 75, "S 3p": 8, "Cu 3d": 4, "the rest": 12}, "shares_of_the_highest_filled_state_percent": {"S 3p": 61, "Cu 3d": 36, "Sc 3d": 1, "the rest": 1}, "shares_of_the_lowest_empty_state_percent": {"Sc 3d": 79, "S 3p": 6, "Cu 3d": 4, "the rest": 12}}, "ground_state": {"method": "r²SCAN", "program": "our DFT code", "energy_above_hull_meV_per_atom": 28, "magnetic_order": "none"}, "notes_on_the_results": {"notes": ["Part of Sc 3d lies far down, among the s bands, which pull its lower mark down to −9.8 eV, and can pull its centre too, which comes out at −3.44 eV, so neither is given as a value.", "The remaining notes are on the crystal's structure and ground state.", "The crystal lies 28 meV per atom above another structure of this formula, a measured one (COD 1527295) in space group P3m1."]}, "run_times": {"this_property": ["Our DFT code, r²SCAN single point with density of states (8 atoms, 320 k-points, 2,304-point k-mesh for the density of states): 30 s on 16 vCPUs (Intel Xeon)."]}}